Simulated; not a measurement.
{"material": "amorphous TiZrO₄ on 4H-SiC", "family": "amorphous insulators on GaN and silicon carbide", "design": {"channel": "4H-SiC", "host": "Zr", "guest": "Ti", "share": 0.5, "nitrogen": 0}, "what": "one periodic stack of amorphous TiZrO₄ and 4H-SiC(0001), with two interfaces", "formula": "Ti16Zr16C120H24O76Si120", "method": "Quenched from the melt with the learned potential PET-MAD, and partly relaxed in r²SCAN with the channel's inner planes held. The barriers use this stack's line-up, HSE06 edges for the channel, and dielectric-dependent PBE0 edges for the vibrating glass. The channel is two mirrored halves, whose backs are capped with hydrogen and face each other across a gap.", "check_against_measurements": {"summary": "Barriers for holes were compared with 18 photoemission values from three groups, mostly of simple oxides on GaN. A change of insulator within one group's values was 0.63 eV off, against 1.03 eV for predicting no change, but among the metal oxides alone it was hardly better than predicting no change. Barriers for electrons failed the same check (1.6 eV off, no better than no change), and oxynitrides, the interface's own dipole and the other properties are unchecked.", "properties": {"barrier for holes": {"bar": "missed, with an error in a change of 0.63 eV, where 0.5 was allowed and predicting no change gives 1.03", "least_change_taken_as_resolved": "0.65 eV"}}, "failed": {"barrier for electrons": "an error in a change of 1.63 eV, against a bar of 0.50 and 1.60 for predicting no change"}}, "caveats": ["The hybrid's gaps of these glasses can miss those of real films by about 2 eV either way. Silica's is 9.9 eV against a measured 8.9 (Afanas'ev and Stesmans, 2000), and MgO's barriers on GaN are 2.3 eV for holes and 0.1 for electrons, against a measured 1.2 and 2.8 (Supardan and colleagues, 2019)."], "caution": "Some of these results are doubtful; see the notes after them.", "quench_ps": 13.8, "barriers_ev": {"electrons": -0.039, "holes": 1.938}, "r2scan_gap_at_one_k_point_ev": 1.802, "largest_force_left_ev_angstrom": 0.109, "structure_from_learned_potential": {"lattice_angstrom": [[9.228, 5.328, 0.0], [-9.228, 5.328, 0.0], [0.0, 0.0, 43.329]], "sites_fractional": [["Si", 0.0024, 0.5039, 0.6336], ["Si", 0.1654, 0.834, 0.6322], ["Si", 0.9974, 0.0005, 0.6328], ["Si", 0.1669, 0.3387, 0.6333], ["Si", 0.3362, 0.6726, 0.6338], ["Si", 0.3307, 0.1689, 0.6341], ["Si", 0.5007, 0.4988, 0.6336], ["Si", 0.6686, 0.8347, 0.6324], ["Si", 0.5011, 0.0032, 0.6325], ["Si", 0.6654, 0.3339, 0.6311], ["Si", 0.8336, 0.6686, 0.6323], ["Si", 0.8313, 0.1673, 0.6315], ["C", 0.1679, 0.6684, 0.618], ["C", 0.3327, 0.0023, 0.619], ["C", 0.1646, 0.169, 0.619], ["C", 0.3354, 0.5037, 0.6192], ["C", 0.5025, 0.8369, 0.6184], ["C", 0.4979, 0.3324, 0.6178], ["C", 0.6664, 0.6664, 0.6182], ["C", 0.8333, 0.0015, 0.6175], ["C", 0.6655, 0.1682, 0.617], ["C", 0.8345, 0.5021, 0.6185], ["C", 0.9993, 0.8349, 0.6178], ["C", 0.9999, 0.3364, 0.6186], ["Si", 0.1669, 0.6667, 0.5746], ["Si", 0.3332, 0.0006, 0.5749], ["Si", 0.1662, 0.1671, 0.575], ["Si", 0.3338, 0.5008, 0.5751], ["Si", 0.5004, 0.8338, 0.5747], ["Si", 0.4991, 0.3329, 0.5745], ["Si", 0.6664, 0.6664, 0.5746], ["Si", 0.8333, 0.0001, 0.5743], ["Si", 0.6661, 0.1666, 0.574], ["Si", 0.8338, 0.5006, 0.5746], ["Si", 0.9997, 0.8335, 0.5744], ["Si", 0.0003, 0.3342, 0.5747], ["C", 0.1667, 0.5, 0.5599], ["C", 0.3333, 0.8333, 0.5599], ["C", 0.1667, 1.0, 0.5599], ["C", 0.3333, 0.3333, 0.5599], ["C", 0.5, 0.6667, 0.5599], ["C", 0.5, 0.1667, 0.5599], ["C", 0.6667, 0.5, 0.5599], ["C", 0.8333, 0.8333, 0.5599], ["C", 0.6667, 1.0, 0.5599], ["C", 0.8333, 0.3333, 0.5599], ["C", 0.0, 0.6667, 0.5599], ["C", 0.0, 0.1667, 0.5599], ["Si", 0.1667, 0.5, 0.5162], ["Si", 0.3333, 0.8333, 0.5162], ["Si", 0.1667, 1.0, 0.5162], ["Si", 0.3333, 0.3333, 0.5162], ["Si", 0.5, 0.6667, 0.5162], ["Si", 0.5, 0.1667, 0.5162], ["Si", 0.6667, 0.5, 0.5162], ["Si", 0.8333, 0.8333, 0.5162], ["Si", 0.6667, 1.0, 0.5162], ["Si", 0.8333, 0.3333, 0.5162], ["Si", 0.0, 0.6667, 0.5162], ["Si", 0.0, 0.1667, 0.5162], ["C", 0.1667, 0.6667, 0.5017], ["C", 0.3333, 0.0, 0.5017], ["C", 0.1667, 0.1667, 0.5017], ["C", 0.3333, 0.5, 0.5017], ["C", 0.5, 0.8333, 0.5017], ["C", 0.5, 0.3333, 0.5017], ["C", 0.6667, 0.6667, 0.5017], ["C", 0.8333, 0.0, 0.5017], ["C", 0.6667, 0.1667, 0.5017], ["C", 0.8333, 0.5, 0.5017], ["C", 0.0, 0.8333, 0.5017], ["C", 0.0, 0.3333, 0.5017], ["Si", 0.1667, 0.6667, 0.4581], ["Si", 0.3333, 0.0, 0.4581], ["Si", 0.1667, 0.1667, 0.4581], ["Si", 0.3333, 0.5, 0.4581], ["Si", 0.5, 0.8333, 0.4581], ["Si", 0.5, 0.3333, 0.4581], ["Si", 0.6667, 0.6667, 0.4581], ["Si", 0.8333, 0.0, 0.4581], ["Si", 0.6667, 0.1667, 0.4581], ["Si", 0.8333, 0.5, 0.4581], ["Si", 0.0, 0.8333, 0.4581], ["Si", 0.0, 0.3333, 0.4581], ["C", 1.0, 0.5, 0.4437], ["C", 0.1667, 0.8333, 0.4437], ["C", 0.0, 0.0, 0.4437], ["C", 0.1667, 0.3333, 0.4437], ["C", 0.3333, 0.6667, 0.4437], ["C", 0.3333, 0.1667, 0.4437], ["C", 0.5, 0.5, 0.4437], ["C", 0.6667, 0.8333, 0.4437], ["C", 0.5, 1.0, 0.4437], ["C", 0.6667, 0.3333, 0.4437], ["C", 0.8333, 0.6667, 0.4437], ["C", 0.8333, 0.1667, 0.4437], ["Si", 1.0, 0.5, 0.4], ["Si", 0.1667, 0.8333, 0.4], ["Si", 0.0, 0.0, 0.4], ["Si", 0.1667, 0.3333, 0.4], ["Si", 0.3333, 0.6667, 0.4], ["Si", 0.3333, 0.1667, 0.4], ["Si", 0.5, 0.5, 0.4], ["Si", 0.6667, 0.8333, 0.4], ["Si", 0.5, 1.0, 0.4], ["Si", 0.6667, 0.3333, 0.4], ["Si", 0.8333, 0.6667, 0.4], ["Si", 0.8333, 0.1667, 0.4], ["C", 0.1667, 0.6667, 0.3855], ["C", 0.3333, 0.0, 0.3855], ["C", 0.1667, 0.1667, 0.3855], ["C", 0.3333, 0.5, 0.3855], ["C", 0.5, 0.8333, 0.3855], ["C", 0.5, 0.3333, 0.3855], ["C", 0.6667, 0.6667, 0.3855], ["C", 0.8333, 0.0, 0.3855], ["C", 0.6667, 0.1667, 0.3855], ["C", 0.8333, 0.5, 0.3855], ["C", 0.0, 0.8333, 0.3855], ["C", 0.0, 0.3333, 0.3855], ["H", 0.1667, 0.6667, 0.3608], ["H", 0.3333, 0.0, 0.3608], ["H", 0.1667, 0.1667, 0.3608], ["H", 0.3333, 0.5, 0.3608], ["H", 0.5, 0.8333, 0.3608], ["H", 0.5, 0.3333, 0.3608], ["H", 0.6667, 0.6667, 0.3608], ["H", 0.8333, 0.0, 0.3608], ["H", 0.6667, 0.1667, 0.3608], ["H", 0.8333, 0.5, 0.3608], ["H", 0.0, 0.8333, 0.3608], ["H", 0.0, 0.3333, 0.3608], ["Si", 0.9985, 0.4993, 0.999], ["Si", 0.163, 0.8339, 0.9999], ["Si", 0.9985, 0.0017, 0.0009], ["Si", 0.1659, 0.3366, 0.9996], ["Si", 0.3313, 0.6659, 0.001], ["Si", 0.3296, 0.1691, 0.0008], ["Si", 0.5021, 0.5015, 0.0003], ["Si", 0.6611, 0.8309, 0.9992], ["Si", 0.4956, 0.9968, 0.0003], ["Si", 0.659, 0.329, 0.9997], ["Si", 0.8353, 0.6715, 0.0006], ["Si", 0.8265, 0.1675, 0.9996], ["C", 0.1639, 0.6669, 0.0142], ["C", 0.3306, 0.0003, 0.0139], ["C", 0.1634, 0.1689, 0.0147], ["C", 0.3341, 0.5006, 0.0145], ["C", 0.4977, 0.8326, 0.0148], ["C", 0.4979, 0.3342, 0.0151], ["C", 0.6668, 0.6685, 0.0146], ["C", 0.829, 0.9998, 0.013], ["C", 0.6609, 0.1648, 0.015], ["C", 0.8302, 0.499, 0.0126], ["C", 0.9996, 0.8356, 0.0155], ["C", 0.9967, 0.3325, 0.014], ["Si", 0.1659, 0.6666, 0.0579], ["Si", 0.3329, 1.0, 0.0579], ["Si", 0.1661, 0.1673, 0.0582], ["Si", 0.3336, 0.4999, 0.0581], ["Si", 0.4999, 0.8333, 0.0582], ["Si", 0.4998, 0.3336, 0.0583], ["Si", 0.6667, 0.6671, 0.0581], ["Si", 0.8323, 0.9999, 0.0576], ["Si", 0.6656, 0.1664, 0.0582], ["Si", 0.8328, 0.4996, 0.0574], ["Si", 0.0001, 0.8337, 0.0585], ["Si", 0.9994, 0.3331, 0.0578], ["C", 0.1667, 0.5, 0.0725], ["C", 0.3333, 0.8333, 0.0725], ["C", 0.1667, 1.0, 0.0725], ["C", 0.3333, 0.3333, 0.0725], ["C", 0.5, 0.6667, 0.0725], ["C", 0.5, 0.1667, 0.0725], ["C", 0.6667, 0.5, 0.0725], ["C", 0.8333, 0.8333, 0.0725], ["C", 0.6667, 1.0, 0.0725], ["C", 0.8333, 0.3333, 0.0725], ["C", 0.0, 0.6667, 0.0725], ["C", 0.0, 0.1667, 0.0725], ["Si", 0.1667, 0.5, 0.1162], ["Si", 0.3333, 0.8333, 0.1162], ["Si", 0.1667, 1.0, 0.1162], ["Si", 0.3333, 0.3333, 0.1162], ["Si", 0.5, 0.6667, 0.1162], ["Si", 0.5, 0.1667, 0.1162], ["Si", 0.6667, 0.5, 0.1162], ["Si", 0.8333, 0.8333, 0.1162], ["Si", 0.6667, 1.0, 0.1162], ["Si", 0.8333, 0.3333, 0.1162], ["Si", 0.0, 0.6667, 0.1162], ["Si", 0.0, 0.1667, 0.1162], ["C", 0.1667, 0.6667, 0.1308], ["C", 0.3333, 0.0, 0.1308], ["C", 0.1667, 0.1667, 0.1308], ["C", 0.3333, 0.5, 0.1308], ["C", 0.5, 0.8333, 0.1308], ["C", 0.5, 0.3333, 0.1308], ["C", 0.6667, 0.6667, 0.1308], ["C", 0.8333, 0.0, 0.1308], ["C", 0.6667, 0.1667, 0.1308], ["C", 0.8333, 0.5, 0.1308], ["C", 0.0, 0.8333, 0.1308], ["C", 0.0, 0.3333, 0.1308], ["Si", 0.1667, 0.6667, 0.1743], ["Si", 0.3333, 0.0, 0.1743], ["Si", 0.1667, 0.1667, 0.1743], ["Si", 0.3333, 0.5, 0.1743], ["Si", 0.5, 0.8333, 0.1743], ["Si", 0.5, 0.3333, 0.1743], ["Si", 0.6667, 0.6667, 0.1743], ["Si", 0.8333, 0.0, 0.1743], ["Si", 0.6667, 0.1667, 0.1743], ["Si", 0.8333, 0.5, 0.1743], ["Si", 0.0, 0.8333, 0.1743], ["Si", 0.0, 0.3333, 0.1743], ["C", 1.0, 0.5, 0.1887], ["C", 0.1667, 0.8333, 0.1887], ["C", 0.0, 0.0, 0.1887], ["C", 0.1667, 0.3333, 0.1887], ["C", 0.3333, 0.6667, 0.1887], ["C", 0.3333, 0.1667, 0.1887], ["C", 0.5, 0.5, 0.1887], ["C", 0.6667, 0.8333, 0.1887], ["C", 0.5, 1.0, 0.1887], ["C", 0.6667, 0.3333, 0.1887], ["C", 0.8333, 0.6667, 0.1887], ["C", 0.8333, 0.1667, 0.1887], ["Si", 1.0, 0.5, 0.2324], ["Si", 0.1667, 0.8333, 0.2324], ["Si", 0.0, 0.0, 0.2324], ["Si", 0.1667, 0.3333, 0.2324], ["Si", 0.3333, 0.6667, 0.2324], ["Si", 0.3333, 0.1667, 0.2324], ["Si", 0.5, 0.5, 0.2324], ["Si", 0.6667, 0.8333, 0.2324], ["Si", 0.5, 1.0, 0.2324], ["Si", 0.6667, 0.3333, 0.2324], ["Si", 0.8333, 0.6667, 0.2324], ["Si", 0.8333, 0.1667, 0.2324], ["C", 0.1667, 0.6667, 0.247], ["C", 0.3333, 0.0, 0.247], ["C", 0.1667, 0.1667, 0.247], ["C", 0.3333, 0.5, 0.247], ["C", 0.5, 0.8333, 0.247], ["C", 0.5, 0.3333, 0.247], ["C", 0.6667, 0.6667, 0.247], ["C", 0.8333, 0.0, 0.247], ["C", 0.6667, 0.1667, 0.247], ["C", 0.8333, 0.5, 0.247], ["C", 0.0, 0.8333, 0.247], ["C", 0.0, 0.3333, 0.247], ["H", 0.1667, 0.6667, 0.2717], ["H", 0.3333, 0.0, 0.2717], ["H", 0.1667, 0.1667, 0.2717], ["H", 0.3333, 0.5, 0.2717], ["H", 0.5, 0.8333, 0.2717], ["H", 0.5, 0.3333, 0.2717], ["H", 0.6667, 0.6667, 0.2717], ["H", 0.8333, 0.0, 0.2717], ["H", 0.6667, 0.1667, 0.2717], ["H", 0.8333, 0.5, 0.2717], ["H", 0.0, 0.8333, 0.2717], ["H", 0.0, 0.3333, 0.2717], ["O", 0.0481, 0.2207, 0.7202], ["O", 0.8011, 0.2247, 0.7757], ["Zr", 0.3964, 0.8455, 0.7059], ["O", 0.0378, 0.3381, 0.9052], ["Zr", 0.1498, 0.2838, 0.8722], ["O", 0.9773, 0.0869, 0.891], ["O", 0.3267, 0.1842, 0.9637], ["O", 0.4379, 0.1044, 0.8492], ["O", 0.455, 0.3624, 0.7297], ["O", 0.7449, 0.4324, 0.8522], ["O", 0.9669, 0.2633, 0.8473], ["Zr", 0.4386, 0.161, 0.7519], ["O", 0.405, 0.2789, 0.7904], ["O", 0.7277, 0.4112, 0.7951], ["Zr", 0.8244, 0.1443, 0.8849], ["O", 0.2691, 0.5038, 0.858], ["O", 0.0108, 0.5165, 0.6717], ["O", 0.1705, 0.6774, 0.7175], ["O", 0.5095, 0.4843, 0.6708], ["Ti", 0.1316, 0.4708, 0.9355], ["O", 0.7983, 0.1693, 0.9623], ["O", 0.6308, 0.2823, 0.7289], ["Ti", 0.8513, 0.4192, 0.7554], ["O", 0.5093, 0.5961, 0.7778], ["O", 0.032, 0.4619, 0.7556], ["O", 0.3185, 0.1758, 0.6716], ["Ti", 0.8313, 0.8408, 0.6945], ["O", 0.0036, 0.9987, 0.9628], ["O", 0.8648, 0.3036, 0.7173], ["Ti", 0.8018, 0.4652, 0.8923], ["O", 0.4818, 0.7706, 0.7359], ["Ti", 0.3621, 0.4267, 0.7647], ["Zr", 0.9971, 0.9218, 0.8659], ["Ti", 0.6224, 0.742, 0.7495], ["O", 0.4744, 0.407, 0.8483], ["O", 0.6568, 0.4938, 0.911], ["Zr", 0.1621, 0.1444, 0.7937], ["O", 0.1678, 0.0098, 0.9073], ["Zr", 0.6934, 0.6826, 0.9322], ["O", 0.0971, 0.9297, 0.7882], ["Zr", 0.4514, 0.7973, 0.928], ["O", 0.8001, 0.9184, 0.7302], ["Zr", 0.2513, 0.2627, 0.705], ["O", 0.4759, 0.1616, 0.9121], ["O", 0.853, 0.537, 0.721], ["Ti", 0.0275, 0.6928, 0.6987], ["O", 0.1489, 0.1257, 0.843], ["O", 0.5094, 0.0126, 0.6707], ["O", 0.9901, 0.823, 0.7218], ["Zr", 0.5488, 0.2969, 0.8242], ["Ti", 0.7179, 0.8032, 0.82], ["Ti", 0.9565, 0.8019, 0.7647], ["O", 0.5296, 0.6781, 0.9059], ["O", 0.8827, 0.8079, 0.9072], ["Ti", 0.4489, 0.5412, 0.8685], ["O", 0.3333, 0.3626, 0.9008], ["O", 0.1556, 0.8631, 0.8621], ["O", 0.9384, 0.6341, 0.7781], ["Zr", 0.8378, 0.139, 0.813], ["O", 0.3299, 0.6652, 0.9633], ["O", 0.8145, 0.1619, 0.6686], ["Zr", 0.6424, 0.4629, 0.7029], ["O", 0.6806, 0.1003, 0.8473], ["O", 0.4965, 0.985, 0.9617], ["O", 0.6647, 0.33, 0.6692], ["O", 0.8447, 0.9649, 0.8417], ["O", 0.8478, 0.6959, 0.9628], ["Ti", 0.8767, 0.5761, 0.8202], ["O", 0.3456, 0.6938, 0.6709], ["O", 0.1731, 0.3585, 0.9621], ["O", 0.6743, 0.6574, 0.7201], ["O", 0.0095, 0.4972, 0.9612], ["Ti", 0.0424, 0.8901, 0.9375], ["O", 0.8602, 0.733, 0.8371], ["O", 0.2499, 0.6248, 0.909], ["O", 0.645, 0.0419, 0.7222], ["Ti", 0.6453, 0.1508, 0.9381], ["O", 0.6864, 0.8325, 0.67], ["Ti", 0.6846, 0.1788, 0.6947], ["O", 0.1552, 0.825, 0.6698], ["O", 0.8372, 0.6716, 0.671], ["O", 0.985, 0.5954, 0.894], ["O", 0.6422, 0.8115, 0.9609], ["O", 0.5229, 0.5047, 0.9621], ["Zr", 0.4509, 0.3197, 0.9316], ["O", 0.1508, 0.8387, 0.9619], ["O", 0.6439, 0.9253, 0.8026], ["O", 0.4992, 0.0966, 0.7928], ["Zr", 0.093, 0.444, 0.7107], ["O", 0.9543, 0.0931, 0.7823], ["O", 0.3632, 0.8777, 0.8964], ["Zr", 0.8599, 0.1268, 0.7411], ["O", 0.1688, 0.3513, 0.6712], ["O", 0.7818, 0.7804, 0.7805], ["Ti", 0.3315, 0.0182, 0.8845], ["O", 0.6492, 0.0049, 0.9125], ["O", 0.0349, 0.5809, 0.8333], ["Ti", 0.5067, 0.9762, 0.823], ["O", 0.6328, 0.3034, 0.9619], ["O", 0.9797, 0.9831, 0.6707], ["O", 0.2112, 0.355, 0.79], ["O", 0.3537, 0.9827, 0.7289], ["O", 0.2815, 0.4566, 0.7281], ["O", 0.3604, 0.8111, 0.8356], ["Zr", 0.1889, 0.6846, 0.866], ["O", 0.231, 0.1556, 0.747], ["O", 0.7703, 0.2859, 0.9064], ["O", 0.5725, 0.6966, 0.8452]]}, "structure_after_r2scan": {"lattice_angstrom": [[9.228, 5.328, 0.0], [-9.228, 5.328, 0.0], [0.0, 0.0, 43.329]], "sites_fractional": [["Si", 0.0033, 0.5018, 0.6331], ["Si", 0.1666, 0.8322, 0.632], ["Si", 0.9986, 0.9985, 0.6325], ["Si", 0.1683, 0.3364, 0.6332], ["Si", 0.3368, 0.6699, 0.6334], ["Si", 0.3319, 0.1667, 0.6337], ["Si", 0.5023, 0.4969, 0.6335], ["Si", 0.6698, 0.8327, 0.6322], ["Si", 0.502, 0.0011, 0.6324], ["Si", 0.6665, 0.3317, 0.6309], ["Si", 0.8346, 0.6665, 0.632], ["Si", 0.8326, 0.1654, 0.6312], ["C", 0.1687, 0.6668, 0.6179], ["C", 0.3337, 0.0004, 0.619], ["C", 0.1656, 0.1671, 0.619], ["C", 0.3365, 0.5017, 0.6192], ["C", 0.5034, 0.8349, 0.6184], ["C", 0.4992, 0.3307, 0.6178], ["C", 0.6673, 0.6648, 0.6182], ["C", 0.8343, 0.9998, 0.6175], ["C", 0.6666, 0.1663, 0.617], ["C", 0.8352, 0.5002, 0.6185], ["C", 0.0005, 0.8332, 0.6178], ["C", 0.0011, 0.3344, 0.6186], ["Si", 0.167, 0.6664, 0.5746], ["Si", 0.3334, 0.0002, 0.5748], ["Si", 0.1663, 0.1667, 0.5749], ["Si", 0.3341, 0.5004, 0.5751], ["Si", 0.5007, 0.8336, 0.5747], ["Si", 0.4993, 0.3325, 0.5745], ["Si", 0.6665, 0.666, 0.5745], ["Si", 0.8335, 0.9998, 0.5742], ["Si", 0.6661, 0.1663, 0.574], ["Si", 0.8339, 0.5003, 0.5745], ["Si", 0.9999, 0.8332, 0.5743], ["Si", 0.0005, 0.3338, 0.5747], ["C", 0.1667, 0.5, 0.5599], ["C", 0.3333, 0.8333, 0.5599], ["C", 0.1667, 1.0, 0.5599], ["C", 0.3333, 0.3333, 0.5599], ["C", 0.5, 0.6667, 0.5599], ["C", 0.5, 0.1667, 0.5599], ["C", 0.6667, 0.5, 0.5599], ["C", 0.8333, 0.8333, 0.5599], ["C", 0.6667, 1.0, 0.5599], ["C", 0.8333, 0.3333, 0.5599], ["C", 0.0, 0.6667, 0.5599], ["C", 0.0, 0.1667, 0.5599], ["Si", 0.1667, 0.5, 0.5162], ["Si", 0.3333, 0.8333, 0.5162], ["Si", 0.1667, 1.0, 0.5162], ["Si", 0.3333, 0.3333, 0.5162], ["Si", 0.5, 0.6667, 0.5162], ["Si", 0.5, 0.1667, 0.5162], ["Si", 0.6667, 0.5, 0.5162], ["Si", 0.8333, 0.8333, 0.5162], ["Si", 0.6667, 1.0, 0.5162], ["Si", 0.8333, 0.3333, 0.5162], ["Si", 0.0, 0.6667, 0.5162], ["Si", 0.0, 0.1667, 0.5162], ["C", 0.1667, 0.6667, 0.5017], ["C", 0.3333, 0.0, 0.5017], ["C", 0.1667, 0.1667, 0.5017], ["C", 0.3333, 0.5, 0.5017], ["C", 0.5, 0.8333, 0.5017], ["C", 0.5, 0.3333, 0.5017], ["C", 0.6667, 0.6667, 0.5017], ["C", 0.8333, 0.0, 0.5017], ["C", 0.6667, 0.1667, 0.5017], ["C", 0.8333, 0.5, 0.5017], ["C", 0.0, 0.8333, 0.5017], ["C", 0.0, 0.3333, 0.5017], ["Si", 0.1667, 0.6667, 0.4581], ["Si", 0.3333, 0.0, 0.4581], ["Si", 0.1667, 0.1667, 0.4581], ["Si", 0.3333, 0.5, 0.4581], ["Si", 0.5, 0.8333, 0.4581], ["Si", 0.5, 0.3333, 0.4581], ["Si", 0.6667, 0.6667, 0.4581], ["Si", 0.8333, 0.0, 0.4581], ["Si", 0.6667, 0.1667, 0.4581], ["Si", 0.8333, 0.5, 0.4581], ["Si", 0.0, 0.8333, 0.4581], ["Si", 0.0, 0.3333, 0.4581], ["C", 1.0, 0.5, 0.4437], ["C", 0.1667, 0.8333, 0.4437], ["C", 0.0, 0.0, 0.4437], ["C", 0.1667, 0.3333, 0.4437], ["C", 0.3333, 0.6667, 0.4437], ["C", 0.3333, 0.1667, 0.4437], ["C", 0.5, 0.5, 0.4437], ["C", 0.6667, 0.8333, 0.4437], ["C", 0.5, 1.0, 0.4437], ["C", 0.6667, 0.3333, 0.4437], ["C", 0.8333, 0.6667, 0.4437], ["C", 0.8333, 0.1667, 0.4437], ["Si", 1.0, 0.5, 0.4], ["Si", 0.1667, 0.8333, 0.4], ["Si", 0.0, 0.0, 0.4], ["Si", 0.1667, 0.3333, 0.4], ["Si", 0.3333, 0.6667, 0.4], ["Si", 0.3333, 0.1667, 0.4], ["Si", 0.5, 0.5, 0.4], ["Si", 0.6667, 0.8333, 0.4], ["Si", 0.5, 1.0, 0.4], ["Si", 0.6667, 0.3333, 0.4], ["Si", 0.8333, 0.6667, 0.4], ["Si", 0.8333, 0.1667, 0.4], ["C", 0.1667, 0.6667, 0.3855], ["C", 0.3333, 0.0, 0.3855], ["C", 0.1667, 0.1667, 0.3855], ["C", 0.3333, 0.5, 0.3855], ["C", 0.5, 0.8333, 0.3855], ["C", 0.5, 0.3333, 0.3855], ["C", 0.6667, 0.6667, 0.3855], ["C", 0.8333, 0.0, 0.3855], ["C", 0.6667, 0.1667, 0.3855], ["C", 0.8333, 0.5, 0.3855], ["C", 0.0, 0.8333, 0.3855], ["C", 0.0, 0.3333, 0.3855], ["H", 0.1667, 0.6667, 0.3608], ["H", 0.3333, 0.0, 0.3608], ["H", 0.1667, 0.1667, 0.3608], ["H", 0.3333, 0.5, 0.3608], ["H", 0.5, 0.8333, 0.3608], ["H", 0.5, 0.3333, 0.3608], ["H", 0.6667, 0.6667, 0.3608], ["H", 0.8333, 0.0, 0.3608], ["H", 0.6667, 0.1667, 0.3608], ["H", 0.8333, 0.5, 0.3608], ["H", 0.0, 0.8333, 0.3608], ["H", 0.0, 0.3333, 0.3608], ["Si", 0.9998, 0.4985, 0.9988], ["Si", 0.1641, 0.8331, 0.9999], ["Si", 0.9996, 0.0011, 0.0007], ["Si", 0.167, 0.3359, 0.9995], ["Si", 0.332, 0.6651, 0.0008], ["Si", 0.3305, 0.1681, 0.0007], ["Si", 0.5033, 0.5003, 0.0001], ["Si", 0.6621, 0.8295, 0.9991], ["Si", 0.4966, 0.9956, 0.0002], ["Si", 0.6601, 0.3279, 0.9997], ["Si", 0.8365, 0.6706, 0.0006], ["Si", 0.828, 0.1667, 0.9996], ["C", 0.1647, 0.6662, 0.014], ["C", 0.3318, 0.9997, 0.0137], ["C", 0.1643, 0.1681, 0.0146], ["C", 0.3353, 0.5, 0.0143], ["C", 0.4986, 0.8316, 0.0147], ["C", 0.4987, 0.3331, 0.015], ["C", 0.6677, 0.6674, 0.0145], ["C", 0.83, 0.9989, 0.0129], ["C", 0.6622, 0.164, 0.0149], ["C", 0.8313, 0.4982, 0.0125], ["C", 0.0007, 0.8352, 0.0155], ["C", 0.9979, 0.332, 0.0139], ["Si", 0.166, 0.6665, 0.0578], ["Si", 0.3331, 0.9998, 0.0578], ["Si", 0.1661, 0.1672, 0.0581], ["Si", 0.3339, 0.4998, 0.058], ["Si", 0.5, 0.8331, 0.0581], ["Si", 0.4999, 0.3334, 0.0582], ["Si", 0.6667, 0.6669, 0.058], ["Si", 0.8324, 0.9996, 0.0575], ["Si", 0.6656, 0.1661, 0.0582], ["Si", 0.8329, 0.4993, 0.0574], ["Si", 0.0002, 0.8337, 0.0584], ["Si", 0.9995, 0.3329, 0.0577], ["C", 0.1667, 0.5, 0.0725], ["C", 0.3333, 0.8333, 0.0725], ["C", 0.1667, 1.0, 0.0725], ["C", 0.3333, 0.3333, 0.0725], ["C", 0.5, 0.6667, 0.0725], ["C", 0.5, 0.1667, 0.0725], ["C", 0.6667, 0.5, 0.0725], ["C", 0.8333, 0.8333, 0.0725], ["C", 0.6667, 1.0, 0.0725], ["C", 0.8333, 0.3333, 0.0725], ["C", 0.0, 0.6667, 0.0725], ["C", 0.0, 0.1667, 0.0725], ["Si", 0.1667, 0.5, 0.1162], ["Si", 0.3333, 0.8333, 0.1162], ["Si", 0.1667, 1.0, 0.1162], ["Si", 0.3333, 0.3333, 0.1162], ["Si", 0.5, 0.6667, 0.1162], ["Si", 0.5, 0.1667, 0.1162], ["Si", 0.6667, 0.5, 0.1162], ["Si", 0.8333, 0.8333, 0.1162], ["Si", 0.6667, 1.0, 0.1162], ["Si", 0.8333, 0.3333, 0.1162], ["Si", 0.0, 0.6667, 0.1162], ["Si", 0.0, 0.1667, 0.1162], ["C", 0.1667, 0.6667, 0.1308], ["C", 0.3333, 0.0, 0.1308], ["C", 0.1667, 0.1667, 0.1308], ["C", 0.3333, 0.5, 0.1308], ["C", 0.5, 0.8333, 0.1308], ["C", 0.5, 0.3333, 0.1308], ["C", 0.6667, 0.6667, 0.1308], ["C", 0.8333, 0.0, 0.1308], ["C", 0.6667, 0.1667, 0.1308], ["C", 0.8333, 0.5, 0.1308], ["C", 0.0, 0.8333, 0.1308], ["C", 0.0, 0.3333, 0.1308], ["Si", 0.1667, 0.6667, 0.1743], ["Si", 0.3333, 0.0, 0.1743], ["Si", 0.1667, 0.1667, 0.1743], ["Si", 0.3333, 0.5, 0.1743], ["Si", 0.5, 0.8333, 0.1743], ["Si", 0.5, 0.3333, 0.1743], ["Si", 0.6667, 0.6667, 0.1743], ["Si", 0.8333, 0.0, 0.1743], ["Si", 0.6667, 0.1667, 0.1743], ["Si", 0.8333, 0.5, 0.1743], ["Si", 0.0, 0.8333, 0.1743], ["Si", 0.0, 0.3333, 0.1743], ["C", 1.0, 0.5, 0.1887], ["C", 0.1667, 0.8333, 0.1887], ["C", 0.0, 0.0, 0.1887], ["C", 0.1667, 0.3333, 0.1887], ["C", 0.3333, 0.6667, 0.1887], ["C", 0.3333, 0.1667, 0.1887], ["C", 0.5, 0.5, 0.1887], ["C", 0.6667, 0.8333, 0.1887], ["C", 0.5, 1.0, 0.1887], ["C", 0.6667, 0.3333, 0.1887], ["C", 0.8333, 0.6667, 0.1887], ["C", 0.8333, 0.1667, 0.1887], ["Si", 1.0, 0.5, 0.2324], ["Si", 0.1667, 0.8333, 0.2324], ["Si", 0.0, 0.0, 0.2324], ["Si", 0.1667, 0.3333, 0.2324], ["Si", 0.3333, 0.6667, 0.2324], ["Si", 0.3333, 0.1667, 0.2324], ["Si", 0.5, 0.5, 0.2324], ["Si", 0.6667, 0.8333, 0.2324], ["Si", 0.5, 1.0, 0.2324], ["Si", 0.6667, 0.3333, 0.2324], ["Si", 0.8333, 0.6667, 0.2324], ["Si", 0.8333, 0.1667, 0.2324], ["C", 0.1667, 0.6667, 0.247], ["C", 0.3333, 0.0, 0.247], ["C", 0.1667, 0.1667, 0.247], ["C", 0.3333, 0.5, 0.247], ["C", 0.5, 0.8333, 0.247], ["C", 0.5, 0.3333, 0.247], ["C", 0.6667, 0.6667, 0.247], ["C", 0.8333, 0.0, 0.247], ["C", 0.6667, 0.1667, 0.247], ["C", 0.8333, 0.5, 0.247], ["C", 0.0, 0.8333, 0.247], ["C", 0.0, 0.3333, 0.247], ["H", 0.1667, 0.6667, 0.2717], ["H", 0.3333, 0.0, 0.2717], ["H", 0.1667, 0.1667, 0.2717], ["H", 0.3333, 0.5, 0.2717], ["H", 0.5, 0.8333, 0.2717], ["H", 0.5, 0.3333, 0.2717], ["H", 0.6667, 0.6667, 0.2717], ["H", 0.8333, 0.0, 0.2717], ["H", 0.6667, 0.1667, 0.2717], ["H", 0.8333, 0.5, 0.2717], ["H", 0.0, 0.8333, 0.2717], ["H", 0.0, 0.3333, 0.2717], ["O", 0.053, 0.2156, 0.7198], ["O", 0.8086, 0.2199, 0.776], ["Zr", 0.3983, 0.8388, 0.7053], ["O", 0.0433, 0.3342, 0.9053], ["Zr", 0.155, 0.2775, 0.8724], ["O", 0.9817, 0.0808, 0.8906], ["O", 0.3276, 0.1821, 0.9636], ["O", 0.446, 0.0973, 0.8495], ["O", 0.4588, 0.3555, 0.7296], ["O", 0.7527, 0.4259, 0.8524], ["O", 0.9716, 0.2559, 0.8475], ["Zr", 0.4452, 0.1547, 0.752], ["O", 0.4124, 0.2714, 0.7903], ["O", 0.7337, 0.4064, 0.7952], ["Zr", 0.8314, 0.1426, 0.8857], ["O", 0.2764, 0.4963, 0.8576], ["O", 0.0121, 0.5122, 0.6714], ["O", 0.1727, 0.672, 0.7172], ["O", 0.5136, 0.4816, 0.6708], ["Ti", 0.1345, 0.4692, 0.9357], ["O", 0.8025, 0.1689, 0.9623], ["O", 0.6353, 0.2765, 0.7283], ["Ti", 0.8572, 0.4149, 0.7553], ["O", 0.5155, 0.5933, 0.7773], ["O", 0.0375, 0.4567, 0.7549], ["O", 0.3206, 0.1719, 0.6714], ["Ti", 0.8342, 0.8367, 0.6939], ["O", 0.0053, 0.9989, 0.9625], ["O", 0.8703, 0.2992, 0.717], ["Ti", 0.8076, 0.4618, 0.8925], ["O", 0.4871, 0.7645, 0.7345], ["Ti", 0.3692, 0.4234, 0.7643], ["Zr", 0.0044, 0.9168, 0.8658], ["Ti", 0.6285, 0.7395, 0.749], ["O", 0.481, 0.3991, 0.8483], ["O", 0.6617, 0.4911, 0.9108], ["Zr", 0.1695, 0.1381, 0.7934], ["O", 0.1722, 0.0051, 0.907], ["Zr", 0.6987, 0.6798, 0.9321], ["O", 0.1036, 0.9231, 0.7885], ["Zr", 0.457, 0.793, 0.9282], ["O", 0.8065, 0.9147, 0.7302], ["Zr", 0.255, 0.2562, 0.7049], ["O", 0.4802, 0.1565, 0.9125], ["O", 0.8565, 0.5319, 0.721], ["Ti", 0.0302, 0.6877, 0.6981], ["O", 0.157, 0.1206, 0.8432], ["O", 0.5114, 0.0089, 0.6707], ["O", 0.993, 0.8163, 0.7218], ["Zr", 0.5558, 0.2895, 0.8244], ["Ti", 0.7265, 0.7957, 0.8196], ["Ti", 0.9639, 0.7951, 0.7647], ["O", 0.5359, 0.6758, 0.9057], ["O", 0.8892, 0.8023, 0.9071], ["Ti", 0.4557, 0.5339, 0.8685], ["O", 0.3397, 0.3566, 0.9005], ["O", 0.1632, 0.8576, 0.8619], ["O", 0.9459, 0.6276, 0.7783], ["Zr", 0.8449, 0.1319, 0.813], ["O", 0.3304, 0.6633, 0.9631], ["O", 0.8181, 0.1593, 0.6685], ["Zr", 0.6457, 0.4589, 0.7024], ["O", 0.6875, 0.0911, 0.8476], ["O", 0.4985, 0.9827, 0.9617], ["O", 0.6676, 0.3262, 0.6692], ["O", 0.8558, 0.9579, 0.8404], ["O", 0.8508, 0.6949, 0.9629], ["Ti", 0.8847, 0.5693, 0.8205], ["O", 0.3451, 0.6877, 0.6707], ["O", 0.1752, 0.357, 0.962], ["O", 0.679, 0.6529, 0.72], ["O", 0.0114, 0.4969, 0.9608], ["Ti", 0.0468, 0.8906, 0.9376], ["O", 0.8693, 0.7259, 0.8367], ["O", 0.2562, 0.6195, 0.9086], ["O", 0.6518, 0.0379, 0.7221], ["Ti", 0.6484, 0.1472, 0.9382], ["O", 0.689, 0.8293, 0.67], ["Ti", 0.6877, 0.1734, 0.6945], ["O", 0.1573, 0.8222, 0.6698], ["O", 0.8393, 0.6679, 0.6709], ["O", 0.9911, 0.5899, 0.8938], ["O", 0.6437, 0.8078, 0.9608], ["O", 0.5263, 0.5022, 0.9619], ["Zr", 0.4563, 0.316, 0.932], ["O", 0.1528, 0.8369, 0.9619], ["O", 0.6514, 0.9183, 0.8024], ["O", 0.5068, 0.0886, 0.793], ["Zr", 0.0982, 0.439, 0.7096], ["O", 0.9626, 0.0895, 0.782], ["O", 0.3705, 0.8736, 0.8966], ["Zr", 0.8659, 0.1232, 0.741], ["O", 0.172, 0.3472, 0.6712], ["O", 0.7886, 0.7728, 0.7801], ["Ti", 0.3377, 0.0129, 0.8847], ["O", 0.6539, 0.0025, 0.9127], ["O", 0.0437, 0.5732, 0.8331], ["Ti", 0.515, 0.9688, 0.8231], ["O", 0.6344, 0.3012, 0.9618], ["O", 0.982, 0.9796, 0.6706], ["O", 0.2197, 0.3492, 0.7899], ["O", 0.3593, 0.9765, 0.729], ["O", 0.2861, 0.451, 0.7279], ["O", 0.369, 0.8031, 0.8359], ["Zr", 0.1964, 0.6794, 0.8657], ["O", 0.2357, 0.1472, 0.7469], ["O", 0.7741, 0.2824, 0.9066], ["O", 0.5822, 0.6876, 0.8449]]}, "definitions": "The barrier for holes is the channel's valence edge less the insulator's, and that for electrons is the insulator's conduction edge less the channel's. By our own rule, the glass's valence edge passes over one filled level for every 20 anions, which in oxides usually puts it 0.2 to 0.7 eV under the highest, and with nitrogen can put it further. Its conduction edge passes over up to as many empty levels that are spread over fewer than ten atoms.", "notes_on_the_results": {"known_limit": "Against 12 measured cases on GaN and SiC, ten of this method's conduction edges were within about 0.8 eV, as often high as low. MgO's was about 3 eV too low, and that of an oxide of Al and Ti 1.5 eV too high. So a change in the barrier for electrons between insulators was no better than predicting none. "}, "run_times": ["r²SCAN and HSE06 on the channel's crystal (8 atoms): 8 s on 16 vCPUs (Intel Xeon).", "melt, quench and vibrations of the glass with PET-MAD, 6 runs (102 atoms): 2,194 to 2,391 s each on 4 vCPUs (AMD EPYC).", "r²SCAN relaxation of the glass in the DFT code, 6 runs (102 atoms): 197 to 499 s each on 16 vCPUs (AMD EPYC, Intel Xeon).", "levels of the glass in the DFT code, once with HSE06 and twice with dielectric-dependent PBE0, 6 runs (102 atoms): 235 to 351 s each on 16 vCPUs (AMD EPYC, Intel Xeon).", "melt and quench of the insulator on the channel with PET-MAD, 10 runs (276 atoms): 618 to 2,165 s each on 16 vCPUs (AMD EPYC, Intel Xeon).", "r²SCAN relaxation of the stack in the DFT code, 10 runs (372 atoms): 172 to 647 s each on 16 vCPUs (AMD EPYC, Intel Xeon)."]}